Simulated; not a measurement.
{"formula": "GaTi4Te8", "space_group": "F-43m", "property": "electric field gradients and quadrupole couplings", "method": {"name": "r²SCAN+rVV10", "program": "dft", "known_error": "In our tests on 74 crystals, none a known magnet or with a U, 83 quadrupole couplings lay typically 10% from the measured ones, but small ones can be far off, and in four salts with nearly degenerate d orbitals Fe's Mössbauer splittings were mostly 1.6 to 3 times too large."}, "notes": ["The gradients are for atoms at rest. Vzz is the tensor's principal value of largest size. A coupling is the size of eQVzz/h, for the isotope's tabulated quadrupole moment Q (Stone, IAEA, INDC(NDS)-0833, 2021). A site's number counts its element's sites in the structure's order.", "Spin–orbit coupling is left out, which can move the gradients at and beside Te. In our tests it moved some heavy elements' by next to nothing, and Bi's in Bi₂Se₃ by over half.", "The remaining notes are on the crystal's structure and ground state.", "r²SCAN+rVV10 can give a metal moments that are too large, or that the real one lacks, and can choose the wrong order."], "caution": "Some of these results are doubtful; see the notes after them.", "values": {"sites": {"Ga": {"Vzz_1e21_V_per_m2": -1.58, "asymmetry": 0.0, "isotope": "69Ga", "quadrupole_coupling_size_MHz": 6.55, "highest_NQR_line_MHz": 3.28}, "Ti": {"Vzz_1e21_V_per_m2": -2.64, "asymmetry": 0.7, "isotope": "49Ti", "quadrupole_coupling_size_MHz": 15.8, "highest_NQR_line_MHz": 3.21}, "Te1": {"Vzz_1e21_V_per_m2": 30.6, "asymmetry": 0.0}, "Te2": {"Vzz_1e21_V_per_m2": -2.27, "asymmetry": 0.68}}}, "structure": {"cell": {"a": 11.246}, "sites": [["Ga", "4a", 0, 0, 0], ["Ti", "16e", 0.3916, 0.3916, 0.3916], ["Te", "16e", 0.1352, 0.1352, 0.1352], ["Te", "16e", 0.6307, 0.6307, 0.6307]], "relaxed_in": "r²SCAN+rVV10", "starting_structure": "a calculated one from the Open Quantum Materials Database"}, "ground_state": {"method": "r²SCAN+rVV10", "program": "dft", "energy_above_hull_meV_per_atom": 13, "magnetic_order": "antiferromagnetic"}, "notes_on_the_results": {"notes": ["At Ga, Te1 and Te2, a coarser mesh of k-points may change the gradient by up to a quarter, or by 0.04 × 10²¹ V/m² where it is small.", "The gradients are those of the magnetic state, whose order, uneven filling of the orbitals or slight distortion can give a site a gradient or an asymmetry that the structure's symmetry forbids. Where it makes a site's atoms differ, the largest is given. Vzz runs from −2.64 to +1.43 at Ti, from +25.2 to +30.6 at Te1 and from −2.27 to −1.10 at Te2. An NQR line leaves out the hyperfine field of that order, which would split it.", "The remaining notes are on the crystal's structure and ground state.", "In its magnetic order, a distortion shifts atoms by up to 0.09 Å, which is averaged out in the structure that is given.", "The ground state's bands, in r²SCAN+rVV10, touch or overlap only slightly, and that functional can close a real gap.", "Spin–orbit coupling takes the ground state's density of states at the Fermi level from 0.14 to 0.00 per eV per atom."]}, "run_times": {"this_property": ["r²SCAN+rVV10 single point with electric field gradients, 2 runs (26 atoms, spin-polarised): 1.9 min (108 k-points) and 2.3 min (196 k-points) on 16 vCPUs (AMD EPYC)."]}}